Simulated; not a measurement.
{"formula": "NiRhPt", "space_group": "Cm", "property": "orbital make-up of the electronic states", "method": {"name": "r²SCAN, with Löwdin's projections of the states", "program": "our DFT code", "known_error": "In our tests on 61 crystals, our DFT code and VASP agreed within 0.05 eV on a centre and 1 point on a share nine times in ten, but another choice of orbitals often changes a share by 10 to 60% of itself, and typically moves a centre by 0.1 eV, or by 0.3 for an early metal's d and 0.7 for a metal's p."}, "notes": ["Our DFT code projects the states on free atoms' orbitals, made orthogonal by Löwdin's method, and our own script averages over energy, so counts and shares are approximate.", "A shell's centre is the mean energy of the middle 80% of its filled states, over all its element's atoms, and its marks are the means around their 10% and 90% points. Its count includes its share of the bonds, so a formally empty shell has one too.", "Energies are from the Fermi level, and states are counted down to −12 eV. A shell may have gaps between its marks, so its centre is a mean and needn't be a level. Weight in a distant band can pull a mark far out, and the centre too.", "Densities of states are of both spins, and are converged to about 5%, except beside narrow peaks and in dips. Those at the Fermi level are averaged over about 0.1 eV, so beside a steep edge they take in its tail.", "The rest of the states lies in shells that aren't named, such as most elements' outer s, or in no orbital, as between the atoms. Most metals' empty p shells aren't projected on, so their neighbours' counts and shares take in part of that weight.", "These states are calculated without spin–orbit coupling, which would split Pt 5d.", "The remaining notes are on the crystal's structure and ground state.", "The magnetic orders were compared without spin–orbit coupling, which is strong on Rh, and can change which is lowest.", "r²SCAN can give a metal moments that are too large, or that the real one lacks, and can choose the wrong order."], "structure": {"cell": {"a": 8.402, "b": 3.78, "c": 5.331, "beta": 107.64}, "sites": [["Ni", "2a", 0, 0, 0], ["Ni", "2a", 0.3331, 0, 0.6679], ["Rh", "2a", -0.0001, 0, 0.5048], ["Rh", "2a", 0.6691, 0, 0.3416], ["Pt", "2a", 0.3374, 0, 0.1669], ["Pt", "2a", 0.6626, 0, 0.8349]], "relaxed_in": "r²SCAN", "starting_structure": "a calculated one from the Alexandria database"}, "values": {"filled_shells": {"Ni 3d": {"electrons_per_atom": 8.7, "centre_eV": -2.19, "lower_mark_eV": -4.4, "upper_mark_eV": -0.7}, "Rh 4d": {"electrons_per_atom": 8.2, "centre_eV": -2.95, "lower_mark_eV": -5.6, "upper_mark_eV": -0.6}, "Pt 5d": {"electrons_per_atom": 8.9, "centre_eV": -3.78, "lower_mark_eV": -6.0, "upper_mark_eV": -1.0}}, "states_at_the_fermi_level_per_eV_per_atom": 1.14, "mean_states_per_eV_per_atom_in_ranges_from_the_fermi_level": {"−1.5 to 0 eV": 1.48, "−0.3 to 0 eV": 1.11, "0 to 0.3 eV": 1.2, "0 to 1.5 eV": 0.77}, "shares_at_the_fermi_level_percent": {"Rh 4d": 38, "Ni 3d": 33, "Pt 5d": 22, "the rest": 6}, "states_at_the_fermi_level_per_eV_per_atom_of_its_element": {"Ni 3d": 1.13, "Rh 4d": 1.31, "Pt 5d": 0.76}}, "ground_state": {"method": "r²SCAN", "program": "our DFT code", "energy_above_hull_meV_per_atom": 38, "magnetic_order": "ferromagnetic"}, "notes_on_the_results": {"notes": ["Within 1.5 eV of the Fermi level the density of states, per eV and atom and averaged over about 0.1 eV, is highest (1.92) at −1.00 eV. Within 1.5 eV of the Fermi level it is lowest (0.28) at the upper end of that range."]}, "run_times": {"this_property": ["Our DFT code, r²SCAN single point with density of states (6 atoms, 700 k-points, 4,693-point k-mesh for the density of states, spin-polarised): 2.0 min on 16 vCPUs (AMD EPYC)."]}}